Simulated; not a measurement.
{"formula": "K3Ag", "space_group": "Fm-3m", "property": "Bader charges", "method": {"name": "r²SCAN, with Bader's analysis of the density", "program": "our DFT code", "known_error": "In our tests on over 100 crystals, our DFT code's and VASP's mean charges of an element differed by 0.01 e in the median, and by about 0.3 e at most, in perchlorates, where our DFT code's match a calculation with all the electrons."}, "notes": ["Sites are numbered by element in the order of the structure's list, and are given only where an element's atoms differ by 0.05 e or more.", "A Bader charge is not an oxidation state: in a salt it's usually smaller, and in an alloy it also counts how the atoms share the space.", "Our own script averages the atoms' charges, and gives any maximum of the density on a bond between two like atoms of a non-metal or metalloid to those atoms.", "Electrons between the atoms, as in an electride, count as an atom's unless the density has a maximum there."], "caution": "The crystal's structure or ground state is in some doubt; see the notes after the results.", "values": {"mean_charges_e": {"K": 0.57, "Ag": -1.71}, "charges_of_unlike_sites_e": {"K1": 0.53, "K2": 0.59}, "mean_basin_volumes_Å3": {"K": 32.0, "Ag": 81.6}}, "structure": {"cell": {"a": 8.923}, "sites": [["K", "4a", 0, 0, 0], ["K", "8c", 0.25, 0.25, 0.25], ["Ag", "4b", 0.5, 0.5, 0.5]], "relaxed_in": "r²SCAN", "starting_structure": "a calculated one from the Materials Cloud three-dimensional crystals database, as copied in the data set Massive Atomic Diversity"}, "ground_state": {"method": "r²SCAN", "program": "our DFT code", "energy_above_hull_meV_per_atom": 165, "magnetic_order": "none"}, "notes_on_the_results": {"notes": ["The remaining notes are on the crystal's structure and ground state.", "Another structure of this formula, one from OQMD in space group Cmcm, lies 93 meV per atom below the crystal."]}, "run_times": {"this_property": ["Our DFT code, r²SCAN single point with Bader charges (4 atoms, 11×11×11 k-mesh): 5 s on 4 vCPUs (AMD EPYC)."]}}